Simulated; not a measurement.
{"formula": "BaOsF6", "space_group": "R-3", "property": "electronic permittivity and Born charges", "method": {"name": "HSE06 perturbation theory, with the ions held, on the structure from r²SCAN, in its magnetic order", "program": "dft", "known_error": "In our tests of HSE06 on 15 magnetic insulators, beside four in which it gave no value or didn't finish, the electronic permittivity was typically 6% from the measured one, and no crystal's mean error was much over 10%, except in two compounds of Eu, whose values were 20 and 51% too high, but no tested crystal had a moment on a 4d or 5d metal."}, "notes": ["The indices and the reflectance, at normal incidence, hold well below the gap and above the vibrations, and the polarisability is by Clausius and Mossotti's relation. A single permittivity is a mean over directions, and the single index and the reflectance follow from the mean electronic permittivity. The principal indices are listed lowest first, and the birefringence is their spread.", "Tensors have x along a and y in the plane of a and b, and a Born tensor is that of the atom at its site's listed position, with a row for each direction of the field.", "The values leave out spin–orbit coupling.", "The remaining notes are on the crystal's structure and ground state.", "With spin–orbit coupling a gap in r²SCAN is usually too narrow, so it needn't be nearer the real one than the gap without.", "The magnetic orders were compared without spin–orbit coupling, which is strong on Os, and can change which is lowest.", "r²SCAN can choose the wrong magnetic order, or give one to a crystal that really has none."], "caution": "Some of these results are doubtful; see the notes after them.", "values": {"electronic_permittivity": 2.54, "refractive_index": 1.6, "principal_refractive_indices": [1.58, 1.58, 1.625], "birefringence": 0.045, "reflectance_below_the_gap": 0.053, "electronic_polarisability_Å3_per_formula_unit": 9.31, "electronic_permittivity_tensor": [[2.5, 0, 0], [0, 2.5, 0], [0, 0, 2.64]], "born_charges_e": [{"site": "Ba", "mean": 2.85, "tensor": [[2.81, -0.1, 0], [0.1, 2.81, 0], [0, 0, 2.94]]}, {"site": "Os", "mean": 3.75, "tensor": [[3.63, 0.12, 0], [-0.12, 3.63, 0], [0, 0, 3.99]]}, {"site": "F", "mean": -1.1, "tensor": [[-0.59, 0.14, 0.14], [0.14, -1.56, -0.58], [0.11, -0.61, -1.15]]}]}, "structure": {"cell": {"a": 7.445, "c": 7.173}, "sites": [["Ba", "3a", 0, 0, 0], ["Os", "3b", 0, 0, 0.5], ["F", "18f", 0.0706, 0.2363, 0.6621]], "relaxed_in": "r²SCAN", "starting_structure": "a calculated one from the Open Quantum Materials Database"}, "ground_state": {"method": "r²SCAN", "program": "dft", "energy_above_hull_meV_per_atom": 0, "magnetic_order": "ferromagnetic", "kind_of_order_is_decided_in_this_method": false}, "notes_on_the_results": {"notes": ["Where the gap without exact exchange is narrow or closed, as it is here, HSE06's electronic permittivity can be far off.", "The structure's stability wasn't tested in HSE06. In r²SCAN a vibration at Γ is imaginary, at 350i cm⁻¹.", "The remaining notes are on the crystal's structure and ground state.", "The magnetic order is undecided, since the lowest states are too close to rank with confidence.", "Without a U, the gap in r²SCAN of a compound with moments on an open d shell can be several times too narrow.", "By the formula's charges, its Os has four 5d electrons, and in an octahedron spin–orbit coupling usually leaves such an ion with no moment (J = 0). So the real crystal may well have no moments on Os, and no order of them. In our tests K₂OsBr₆ and Ba₂YIrO₆ kept their moments even with the coupling, though both are really non-magnetic (Warzanowski et al., doi:10.1103/PhysRevB.108.125120, 2023; and Hammerath et al., arXiv:1707.06027, 2017)."]}, "run_times": {"this_property": ["HSE06 single point (8 atoms, 81 k-points, spin-polarised): 13 s on 16 vCPUs (AMD EPYC).", "HSE06 DFPT permittivity and Born charges with their ground state (8 atoms, 81 k-points, further k-points of its own for the field's response, spin-polarised): 2.3 min on 32 vCPUs (AMD EPYC).", "Together these used 77 vCPU-minutes."]}}